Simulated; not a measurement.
{"formula": "C8H7ClO2Ru", "space_group": "P2_1/c", "property": "orbital make-up of the electronic states", "method": {"name": "r²SCAN+rVV10, with Löwdin's projections of the states", "program": "our DFT code", "known_error": "In our tests on 61 crystals, our DFT code and VASP agreed within 0.05 eV on a centre and 1 point on a share nine times in ten, but another choice of orbitals often changes a share by 10 to 60% of itself, and typically moves a centre by 0.1 eV, or by 0.3 for an early metal's d and 0.7 for a metal's p."}, "notes": ["Our DFT code projects the states on free atoms' orbitals, made orthogonal by Löwdin's method, and our own script averages over energy, so counts and shares are approximate.", "A shell's centre is the mean energy of the middle 80% of its filled states, over all its element's atoms, and its marks are the means around their 10% and 90% points. Its count includes its share of the bonds, so a formally empty shell has one too.", "What a shell has below the lowest energy that is counted, as in the 2s bands of N, O and F, is left out, so its count can be short.", "Energies are from the valence-band top, and states are counted down to −12 eV. A shell may have gaps between its marks, so its centre is a mean and needn't be a level. Weight in a distant band can pull a mark far out, and the centre too.", "The shares of the highest filled and the lowest empty state are means over any states that are degenerate with them. Those within 0.3 eV can differ, since a flatter band nearby can outweigh that state.", "The rest of the states lies in shells that aren't named, such as most elements' outer s, or in no orbital, as between the atoms. Most metals' empty p shells aren't projected on, so their neighbours' counts and shares take in part of that weight.", "The remaining notes are on the crystal's structure and ground state.", "In a crystal of molecules, the gap in r²SCAN+rVV10 was typically 35 to 45% narrower than by G₀W₀ in our tests."], "values": {"filled_shells": {"Ru 4d": {"electrons_per_atom": 6.8, "centre_eV": -2.52, "lower_mark_eV": -7.0, "upper_mark_eV": -0.2}, "H 1s": {"electrons_per_atom": 0.6, "centre_eV": -5.74, "lower_mark_eV": -9.0, "upper_mark_eV": -3.5}, "C 2p": {"electrons_per_atom": 2.7, "centre_eV": -5.14, "lower_mark_eV": -8.5, "upper_mark_eV": -1.9}, "O 2p": {"electrons_per_atom": 4.4, "centre_eV": -6.29, "lower_mark_eV": -9.1, "upper_mark_eV": -3.2}, "Cl 3p": {"electrons_per_atom": 5.5, "centre_eV": -1.8, "lower_mark_eV": -3.2, "upper_mark_eV": -0.2}}, "shares_within_0.3_eV_of_the_valence_band_top_percent": {"Ru 4d": 38, "Cl 3p": 33, "C 2p": 21, "O 2p": 4, "the rest": 4}, "shares_within_0.3_eV_of_the_conduction_band_bottom_percent": {"Ru 4d": 41, "C 2p": 29, "Cl 3p": 15, "O 2p": 2, "H 1s": 2, "the rest": 11}, "shares_of_the_highest_filled_state_percent": {"Ru 4d": 36, "Cl 3p": 34, "C 2p": 22, "O 2p": 4, "the rest": 4}, "shares_of_the_lowest_empty_state_percent": {"Ru 4d": 43, "C 2p": 25, "Cl 3p": 15, "O 2p": 2, "H 1s": 1, "the rest": 13}}, "structure": {"cell": {"a": 8.228, "b": 9.924, "c": 11.549, "beta": 111.76}, "sites": [["Ru", "4e", 0.2196, 0.2061, 0.495], ["H", "4e", 0.1805, 0.0009, 0.981], ["H", "4e", 0.2387, 0.7618, 0.7634], ["H", "4e", 0.2772, 0.1197, 0.8081], ["H", "4e", 0.3215, 0.6083, 0.8407], ["H", "4e", 0.3969, 0.6709, 0.7254], ["H", "4e", 0.3854, 0.0993, 0.2077], ["H", "4e", 0.4603, 0.7023, 0.0711], ["C", "4e", 0.0136, 0.2346, 0.5234], ["C", "4e", 0.1035, 0.1077, 0.3497], ["C", "4e", 0.2799, 0.0775, 0.9989], ["C", "4e", 0.3307, 0.1411, 0.907], ["C", "4e", 0.3557, 0.6988, 0.8016], ["C", "4e", 0.3878, 0.1298, 0.1186], ["C", "4e", 0.4701, 0.2672, 0.47], ["C", "4e", 0.4934, 0.7241, 0.3997], ["O", "4e", 0.0373, 0.4511, 0.7585], ["O", "4e", 0.1088, 0.7356, 0.4572], ["Cl", "4e", 0.289, 0.0023, 0.6164]], "relaxed_in": "r²SCAN+rVV10", "starting_structure": "a measured one from the Crystallography Open Database"}, "ground_state": {"method": "r²SCAN+rVV10", "program": "our DFT code", "energy_above_hull_meV_per_atom": 187, "magnetic_order": "none"}, "notes_on_the_results": {"notes": ["The remaining notes are on the crystal's structure and ground state.", "Its volume ends 6% smaller than in the measured structure from which it began. The calculation leaves out thermal and zero-point expansion."]}, "run_times": {"this_property": ["Our DFT code, r²SCAN+rVV10 single point with density of states (76 atoms, 36 k-points, 252-point k-mesh for the density of states): 2.1 min on 16 vCPUs (AMD EPYC)."]}}